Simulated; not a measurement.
{"formula": "Ba2Ag3Sn", "space_group": "Fmmm", "property": "Bader charges", "method": {"name": "r²SCAN, with Bader's analysis of the density", "program": "our DFT code", "known_error": "In our tests on over 100 crystals, our DFT code's and VASP's mean charges of an element differed by 0.01 e in the median, and by about 0.3 e at most, in perchlorates, where our DFT code's match a calculation with all the electrons."}, "notes": ["A Bader charge is not an oxidation state: in a salt it's usually smaller, and in an alloy it also counts how the atoms share the space.", "Our own script averages the atoms' charges, and gives any maximum of the density on a bond between two like atoms of a non-metal or metalloid to those atoms.", "Electrons between the atoms, as in an electride, count as an atom's unless the density has a maximum there.", "The values leave out spin–orbit coupling."], "structure": {"cell": {"a": 9.292, "b": 9.626, "c": 16.911}, "sites": [["Ba", "8f", 0.25, 0.25, 0.25], ["Ba", "8g", 0.2433, 0, 0], ["Ag", "8i", 0, 0, 0.1671], ["Ag", "16m", 0, 0.2499, 0.4177], ["Sn", "8i", 0, 0, 0.3348]], "relaxed_in": "r²SCAN", "starting_structure": "a calculated one from the Alexandria database"}, "values": {"mean_charges_e": {"Ba": 1.3, "Ag": -0.59, "Sn": -0.82}, "mean_basin_volumes_Å3": {"Ba": 29.6, "Ag": 30.5, "Sn": 38.4}}, "ground_state": {"method": "r²SCAN", "program": "our DFT code", "energy_above_hull_meV_per_atom": 48, "magnetic_order": "none"}, "run_times": {"this_property": ["Our DFT code, r²SCAN single point with Bader charges (12 atoms, 243 k-points): 14 s on 16 vCPUs (AMD EPYC)."]}}